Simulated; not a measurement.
{"formula": "CrMn2GeN", "space_group": "P-4m2", "property": "altermagnetism and spin splitting", "method": {"name": "r²SCAN", "program": "dft", "known_error": "Its classing of a given order agreed with a second analysis for all 137 antiferromagnets in our tests, so it is as sure as the calculated order and structure."}, "notes": ["In the calculated order, spins are opposed in all of the Cr–Mn pairs at 2.74 Å and in all of the Mn–Mn pairs at 2.83 Å. The real crystal's pattern can be another.", "The remaining notes are on the crystal's structure and ground state.", "r²SCAN can give a metal moments that are too large, or that the real one lacks, and can choose the wrong order.", "r²SCAN's large moments on Mn made several metals' volumes over 5% too large in our tests."], "structure": {"cell": {"a": 3.98, "c": 4.035}, "sites": [["Cr", "1a", 0, 0, 0], ["Mn", "2g", 0, 0.5, 0.4659], ["Ge", "1b", 0.5, 0.5, 0], ["N", "1d", 0, 0, 0.5]], "relaxed_in": "r²SCAN", "starting_structure": "a calculated one from the Alexandria database"}, "values": {"is_altermagnet": false, "largest_spin_moment_within_a_sphere_μB": 3.24}, "ground_state": {"method": "r²SCAN", "program": "dft", "energy_above_hull_meV_per_atom": 80, "magnetic_order": "antiferromagnetic"}, "notes_on_the_results": {"notes": ["It isn't an altermagnet, since a translation takes one spin's atoms to the other's, which makes the two spins' bands the same at every k-point. None of the orders that were searched is one.", "The remaining notes are on the crystal's structure and ground state.", "The crystal's relaxation began in space group P4/mmm with 5 atoms in the primitive cell, and didn't keep that symmetry."]}}